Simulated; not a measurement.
{"formula": "YNi2As2", "space_group": "I4/mmm", "property": "electric field gradients and quadrupole couplings", "method": {"name": "r²SCAN", "program": "our DFT code", "known_error": "In our tests on 74 crystals, 83 quadrupole couplings of various elements lay typically 10% from the measured ones, and within 25% four times in five, though small ones can be far off."}, "notes": ["The gradients are for atoms at rest. Vzz is the tensor's principal value of largest size. A coupling is the size of eQVzz/h, for the isotope's tabulated quadrupole moment Q (Stone, IAEA, INDC(NDS)-0833, 2021).", "The gradient at Ni is less sure than the known error says. In our repeats of gradients over 0.3 × 10²¹ V/m² that passed our other checks, our DFT code's and VASP's sizes differed by over a quarter at 17 of 48 sites of Ni and 12 of 44 of Ir, against 4% of all others."], "caution": "Some of these results are doubtful; see the notes after them.", "values": {"sites": {"Y": {"Vzz_1e21_V_per_m2": -1.4, "asymmetry": 0.0}, "Ni": {"Vzz_1e21_V_per_m2": 1.49, "asymmetry": 0.0, "isotope": "61Ni", "quadrupole_coupling_size_MHz": 5.83, "highest_NQR_line_MHz": 2.92}, "As": {"Vzz_1e21_V_per_m2": 14.9, "asymmetry": 0.0, "Vzz_axis": "along c (towards a neighbouring As)", "isotope": "75As", "quadrupole_coupling_size_MHz": 112, "highest_NQR_line_MHz": 55.9}}}, "structure": {"cell": {"a": 4.013, "c": 9.862}, "sites": [["Y", "2a", 0, 0, 0], ["Ni", "4d", 0, 0.5, 0.25], ["As", "4e", 0, 0, 0.3705]], "relaxed_in": "r²SCAN", "starting_structure": "a calculated one from the Open Quantum Materials Database"}, "ground_state": {"method": "r²SCAN", "program": "our DFT code", "energy_above_hull_meV_per_atom": 69, "magnetic_order": "none"}, "notes_on_the_results": {"notes": ["By Löwdin's projections, As's p orbital along the axis of Vzz holds 1.11 electrons, and the two across it 1.35 each on average. These counts move charge from anions to cations, so they compare only between sites with like neighbours, and to about 0.03 electron. In our tests such counts followed large changes of a gradient, but not always those of about 10%.", "At Y and Ni, a coarser mesh of k-points may change the gradient by up to a quarter, or by 0.04 × 10²¹ V/m² where it is small.", "The remaining notes are on the crystal's structure and ground state.", "Another structure of this formula, one built by analogy with a form of SmNi₂As₂, in space group P4/nmm, lies 22 meV per atom below the crystal."]}, "run_times": {"this_property": ["Our DFT code, r²SCAN single point with electric field gradients, 2 runs (5 atoms): 22 s (2,304 k-points) and 38 s (4,800 k-points) on 4 vCPUs (Intel Xeon).", "Our DFT code, r²SCAN single point (5 atoms, 1,125 k-points): 19 s on 4 vCPUs (Intel Xeon).", "Together these used 5.3 vCPU-minutes."]}}